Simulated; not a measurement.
{"material": "amorphous Hf₀.₇P₀.₃O₂.₁₅ on GaN", "family": "amorphous insulators on GaN and silicon carbide", "design": {"channel": "GaN", "host": "Hf", "guest": "P", "share": 0.3, "nitrogen": 0}, "what": "one cell of amorphous Hf₀.₇P₀.₃O₂.₁₅", "formula": "Hf23O71P10", "method": "Quenched from the melt with the learned potential PET-MAD, which also gave the vibrations, and relaxed with its cell in r²SCAN (our DFT code). The gap with vibrations is from one snapshot, so its difference from the gap at rest is noisy. A gap is at Γ. It passes over one filled level for every 20 anions, and up to as many empty ones that are spread over fewer than ten atoms. The optical permittivity is from r²SCAN in VASP.", "check_against_measurements": {"summary": "Barriers for holes were compared with 18 photoemission values from three groups, mostly of simple oxides on GaN. A change of insulator within one group's values was 0.63 eV off, against 1.03 eV for predicting no change, but among the metal oxides alone it was hardly better than predicting no change. Barriers for electrons failed the same check (1.6 eV off, no better than no change), and oxynitrides, the interface's own dipole and the other properties are unchecked.", "properties": {"barrier for holes": {"bar": "missed, with an error in a change of 0.63 eV, where 0.5 was allowed and predicting no change gives 1.03", "least_change_taken_as_resolved": "0.65 eV"}}, "failed": {"barrier for electrons": "an error in a change of 1.63 eV, against a bar of 0.50 and 1.60 for predicting no change"}}, "known_limit": "Against 12 measured cases on GaN and SiC, ten of this method's conduction edges were within about 0.8 eV, as often high as low. MgO's was about 3 eV too low, and that of an oxide of Al and Ti 1.5 eV too high. So a change in the barrier for electrons between insulators was no better than predicting none.", "caveats": ["By our own rule, a cell is partly crystallised if its cations' strongest Bragg peak is over half a perfect crystal's. Glassy ones have 0.15 to 0.4 of it, and some lie between.", "The hybrid's gaps of these glasses can miss those of real films by about 2 eV either way. Silica's is 9.9 eV against a measured 8.9 (Afanas'ev and Stesmans, 2000), and MgO's barriers on GaN are 2.3 eV for holes and 0.1 for electrons, against a measured 1.2 and 2.8 (Supardan and colleagues, 2019)."], "quench_ps": 13.8, "partly_crystallised": false, "density_g_cm3": 5.717, "optical_permittivity_zz": 3.045, "gap_ev": {"r2scan": 4.864, "hse06": 5.994, "dielectric_dependent_pbe0": 7.539, "dielectric_dependent_pbe0_with_vibrations": 7.06}, "cations": {"Hf": {"anions_around": 6.13, "median_bond_angstrom": 2.098}, "P": {"anions_around": 4.0, "median_bond_angstrom": 1.533}}, "largest_force_left_ev_angstrom": 0.042, "structure_from_learned_potential": {"lattice_angstrom": [[11.784, 0.0, 0.0], [0.0, 11.784, 0.0], [0.0, 0.0, 11.784]], "sites_fractional": [["Hf", 0.8498, 0.9148, 0.9825], ["O", 0.3375, 0.4129, 0.9482], ["O", 0.0627, 0.3902, 0.5472], ["Hf", 0.1858, 0.7852, 0.5149], ["O", 0.1769, 0.9836, 0.0903], ["O", 0.5807, 0.8512, 0.8691], ["O", 0.1836, 0.6192, 0.841], ["O", 0.2707, 0.3931, 0.5707], ["O", 0.9065, 0.7426, 0.4028], ["O", 0.5562, 0.2175, 0.6008], ["O", 0.6681, 0.0773, 0.2497], ["O", 0.849, 0.2501, 0.5498], ["O", 0.8982, 0.851, 0.8153], ["O", 0.5883, 0.0763, 0.7659], ["P", 0.9999, 0.6729, 0.3411], ["Hf", 0.5953, 0.0496, 0.5992], ["O", 0.1763, 0.1747, 0.8784], ["O", 0.9895, 0.6815, 0.2126], ["Hf", 0.4091, 0.9247, 0.4902], ["Hf", 0.9692, 0.5418, 0.5784], ["O", 0.5547, 0.4409, 0.5423], ["Hf", 0.2369, 0.5266, 0.7023], ["Hf", 0.0352, 0.1079, 0.8158], ["O", 0.1518, 0.6313, 0.5909], ["O", 0.2602, 0.8152, 0.8604], ["O", 0.3797, 0.0522, 0.6297], ["O", 0.5474, 0.1913, 0.9466], ["P", 0.7731, 0.0058, 0.2275], ["O", 0.7512, 0.7684, 0.9675], ["O", 0.166, 0.3874, 0.7823], ["O", 0.5126, 0.2573, 0.1881], ["O", 0.1852, 0.3586, 0.3729], ["Hf", 0.4557, 0.5378, 0.8972], ["Hf", 0.1987, 0.3148, 0.96], ["O", 0.5126, 0.4742, 0.3363], ["P", 0.3732, 0.7935, 0.2899], ["O", 0.983, 0.4847, 0.7444], ["O", 0.5942, 0.6414, 0.8925], ["P", 0.8671, 0.1266, 0.5732], ["Hf", 0.7158, 0.3656, 0.5693], ["O", 0.9114, 0.0891, 0.6871], ["Hf", 0.5712, 0.0197, 0.932], ["Hf", 0.2301, 0.2598, 0.2319], ["P", 0.2353, 0.7054, 0.9255], ["O", 0.0571, 0.9493, 0.284], ["O", 0.7546, 0.9189, 0.1348], ["Hf", 0.4729, 0.3189, 0.0346], ["O", 0.4534, 0.8936, 0.3145], ["O", 0.3898, 0.5563, 0.7429], ["P", 0.847, 0.7812, 0.7196], ["Hf", 0.4196, 0.5229, 0.2092], ["Hf", 0.8852, 0.8946, 0.473], ["Hf", 0.2947, 0.9503, 0.7568], ["O", 0.0383, 0.3942, 0.9393], ["O", 0.0999, 0.158, 0.2918], ["O", 0.0002, 0.5595, 0.4016], ["O", 0.1544, 0.7303, 0.0248], ["O", 0.8105, 0.8558, 0.6189], ["O", 0.2753, 0.8287, 0.2154], ["O", 0.2438, 0.9574, 0.4455], ["O", 0.4303, 0.3023, 0.4278], ["O", 0.1185, 0.7323, 0.3567], ["O", 0.6468, 0.3192, 0.4067], ["O", 0.3009, 0.4103, 0.1838], ["O", 0.0493, 0.8869, 0.5182], ["O", 0.193, 0.2075, 0.5201], ["O", 0.4305, 0.6912, 0.236], ["P", 0.5345, 0.3823, 0.427], ["O", 0.5464, 0.395, 0.8873], ["O", 0.338, 0.7595, 0.4149], ["O", 0.3276, 0.2211, 0.0455], ["O", 0.4905, 0.0727, 0.4395], ["O", 0.4868, 0.0208, 0.101], ["O", 0.1412, 0.9996, 0.74], ["O", 0.7345, 0.0248, 0.9409], ["O", 0.9856, 0.2721, 0.7729], ["O", 0.8724, 0.0859, 0.1969], ["O", 0.3264, 0.1181, 0.2384], ["O", 0.817, 0.4953, 0.5547], ["O", 0.3463, 0.6558, 0.9743], ["O", 0.947, 0.0741, 0.4803], ["O", 0.5481, 0.893, 0.5754], ["Hf", 0.1083, 0.0443, 0.4142], ["Hf", 0.3254, 0.0524, 0.0546], ["O", 0.397, 0.2766, 0.7342], ["O", 0.1198, 0.2379, 0.1016], ["O", 0.7016, 0.3305, 0.7279], ["O", 0.7576, 0.0576, 0.5464], ["Hf", 0.3813, 0.2226, 0.5821], ["O", 0.7985, 0.9434, 0.3395], ["Hf", 0.5611, 0.2581, 0.7815], ["Hf", 0.0348, 0.0724, 0.1393], ["P", 0.1719, 0.3394, 0.4997], ["Hf", 0.5014, 0.1086, 0.2609], ["O", 0.5065, 0.4909, 0.0772], ["O", 0.9783, 0.8952, 0.0927], ["O", 0.9705, 0.0624, 0.9629], ["O", 0.382, 0.0098, 0.8976], ["Hf", 0.1047, 0.8164, 0.1685], ["O", 0.3068, 0.8385, 0.6236], ["O", 0.9219, 0.6884, 0.6708], ["P", 0.0333, 0.386, 0.8097], ["P", 0.6603, 0.7496, 0.8787], ["O", 0.7291, 0.7301, 0.7615]]}, "structure_after_r2scan": {"lattice_angstrom": [[12.185, -0.152, 0.351], [-0.152, 11.491, -0.089], [0.351, -0.089, 11.527]], "sites_fractional": [["Hf", 0.8383, 0.9145, 0.9917], ["O", 0.3287, 0.4103, 0.9542], ["O", 0.0724, 0.3862, 0.5529], ["Hf", 0.1812, 0.7906, 0.5175], ["O", 0.1619, 0.9817, 0.0968], ["O", 0.5867, 0.8481, 0.8572], ["O", 0.1871, 0.6218, 0.8385], ["O", 0.2751, 0.3872, 0.5622], ["O", 0.9163, 0.7215, 0.4071], ["O", 0.559, 0.226, 0.597], ["O", 0.6605, 0.0723, 0.2684], ["O", 0.8525, 0.2571, 0.5545], ["O", 0.8931, 0.8647, 0.8159], ["O", 0.5841, 0.0751, 0.759], ["P", 0.0107, 0.656, 0.3391], ["Hf", 0.5947, 0.0546, 0.589], ["O", 0.1851, 0.1391, 0.8536], ["O", 0.9973, 0.6624, 0.2098], ["Hf", 0.3956, 0.9336, 0.4996], ["Hf", 0.9839, 0.5418, 0.5861], ["O", 0.5803, 0.4654, 0.5434], ["Hf", 0.2416, 0.5272, 0.6973], ["Hf", 0.0218, 0.0936, 0.8081], ["O", 0.1558, 0.6283, 0.5881], ["O", 0.2349, 0.8324, 0.8669], ["O", 0.3626, 0.0626, 0.635], ["O", 0.5382, 0.1907, 0.946], ["P", 0.7627, 0.0012, 0.2404], ["O", 0.7407, 0.7652, 0.965], ["O", 0.1769, 0.3793, 0.7761], ["O", 0.5168, 0.2543, 0.1842], ["O", 0.1921, 0.3539, 0.3675], ["Hf", 0.447, 0.5433, 0.8943], ["Hf", 0.2082, 0.2892, 0.9423], ["O", 0.5487, 0.4966, 0.3312], ["P", 0.3672, 0.8052, 0.2835], ["O", 0.002, 0.4848, 0.7548], ["O", 0.5932, 0.6347, 0.8776], ["P", 0.8619, 0.1297, 0.5781], ["Hf", 0.7264, 0.3767, 0.5721], ["O", 0.8944, 0.0939, 0.6966], ["Hf", 0.5665, 0.0167, 0.9286], ["Hf", 0.2297, 0.2498, 0.2201], ["P", 0.2321, 0.7136, 0.9238], ["O", 0.03, 0.9417, 0.3024], ["O", 0.7448, 0.9096, 0.1472], ["Hf", 0.4597, 0.32, 0.0402], ["O", 0.4496, 0.9031, 0.3138], ["O", 0.3884, 0.5534, 0.737], ["P", 0.8562, 0.7879, 0.7154], ["Hf", 0.4321, 0.5232, 0.2252], ["Hf", 0.9015, 0.8879, 0.4508], ["Hf", 0.2673, 0.9782, 0.7678], ["O", 0.0559, 0.3827, 0.9444], ["O", 0.1003, 0.149, 0.2891], ["O", 0.0182, 0.5427, 0.4019], ["O", 0.1573, 0.7211, 0.0352], ["O", 0.8298, 0.8582, 0.6094], ["O", 0.2815, 0.8528, 0.2055], ["O", 0.2404, 0.9606, 0.4378], ["O", 0.4537, 0.3309, 0.43], ["O", 0.1208, 0.7301, 0.3498], ["O", 0.6657, 0.3336, 0.4032], ["O", 0.3326, 0.3921, 0.1917], ["O", 0.0514, 0.8891, 0.519], ["O", 0.1859, 0.1995, 0.5166], ["O", 0.416, 0.6969, 0.2248], ["P", 0.5616, 0.4043, 0.4259], ["O", 0.5326, 0.3978, 0.889], ["O", 0.3269, 0.7643, 0.4091], ["O", 0.3212, 0.202, 0.0437], ["O", 0.4726, 0.0913, 0.4452], ["O", 0.4868, 0.011, 0.1022], ["O", 0.1139, 0.9818, 0.7226], ["O", 0.7233, 0.0205, 0.9513], ["O", 0.0007, 0.266, 0.7728], ["O", 0.8616, 0.0822, 0.2036], ["O", 0.3269, 0.1144, 0.2427], ["O", 0.8338, 0.5033, 0.5685], ["O", 0.3468, 0.6774, 0.9567], ["O", 0.9455, 0.0758, 0.4863], ["O", 0.5359, 0.899, 0.5622], ["Hf", 0.1094, 0.0483, 0.4266], ["Hf", 0.3245, 0.0233, 0.072], ["O", 0.3989, 0.281, 0.734], ["O", 0.1202, 0.2303, 0.0918], ["O", 0.698, 0.3369, 0.7316], ["O", 0.7537, 0.0659, 0.5509], ["Hf", 0.3919, 0.2324, 0.5745], ["O", 0.7859, 0.9365, 0.3516], ["Hf", 0.557, 0.2611, 0.7811], ["Hf", 0.023, 0.0712, 0.1417], ["P", 0.1758, 0.3339, 0.4971], ["Hf", 0.4993, 0.1054, 0.2596], ["O", 0.4981, 0.5028, 0.0758], ["O", 0.9694, 0.8862, 0.0975], ["O", 0.9624, 0.0605, 0.9676], ["O", 0.3773, 0.003, 0.906], ["Hf", 0.0965, 0.8184, 0.171], ["O", 0.291, 0.8507, 0.6292], ["O", 0.938, 0.6956, 0.6765], ["P", 0.0486, 0.3815, 0.8134], ["P", 0.6615, 0.7457, 0.8694], ["O", 0.7405, 0.7279, 0.7533]]}, "run_times": ["r²SCAN and HSE06 on the channel's crystal in our DFT code (4 atoms): 11 s on 16 vCPUs (Intel Xeon).", "melt, quench and vibrations of the glass with PET-MAD, 6 runs (104 atoms): 1,582 to 1,997 s each on 4 vCPUs (AMD EPYC).", "r²SCAN relaxation of the glass in our DFT code, 6 runs (104 atoms): 281 to 667 s each on 16 vCPUs (AMD EPYC, Intel Xeon).", "levels of the glass in our DFT code, once with HSE06 and twice with dielectric-dependent PBE0, 6 runs (104 atoms): 395 to 1,050 s each on 16 vCPUs (AMD EPYC, Intel Xeon).", "melt and quench of the insulator on the channel with PET-MAD, 10 runs (284 atoms): 604 to 2,083 s each on 16 vCPUs (AMD EPYC, Intel Xeon).", "r²SCAN relaxation of the stack in our DFT code, 10 runs (374 atoms): 382 to 933 s each on 16 vCPUs (AMD EPYC, Intel Xeon)."]}